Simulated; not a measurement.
{"material": "amorphous SiO₂/largely crystalline HfO₂ with an oxide layer of 50% Gd and 50% Tm", "family": "dipole layers between amorphous silica and largely crystalline hafnia", "design": {"dopant": "Tm", "codopant": "Gd", "share": 50}, "added_cations_1e14_per_cm2": {"Gd": 3.63, "Tm": 3.63}, "method": "Learned potentials made this structure. NEP89 quenched the two films, and PET-MAD relaxed them, and then, with every mass set to 25 u, melted the middle of the stack at 5000 K, held it at 3200 K for 4.5 ps, cooled it to 1400 K in 9 ps and then to 100 K, and relaxed it. r²SCAN in VASP at 420 eV (PAW, Γ point, dipole correction) then relaxed it for up to 12 steps, towards 0.12 eV/Å. Atoms tagged 0 stayed where the potentials put them, and those tagged 2 moved as one body. A threshold shift is the vacuum step of a blank, which is the same stack with a layer of HfO₂, less this stack's. The learned potential is poor for open 4f shells, so it melted Y in place of Gd, and only the DFT relaxation tells the two apart. There Gd is trivalent, with its 4f electrons held in the core, so their levels are left out of the gap. The learned potential is poor for open 4f shells, so it melted Lu in place of Tm, and only the DFT relaxation tells the two apart. There Tm is trivalent, with its 4f electrons held in the core, so their levels are left out of the gap. Our DFT code has no PAW file of Eu, Gd or Yb with 4f in the core, so VASP calculated these cells. The undoped ones are our DFT code's.", "check_against_measurements": "This method missed its check: for six elements, differences between mean shifts were 0.32 V off, where 0.25 was allowed and predicting no change gives 0.44. That supports a large change's direction, and not its size. The other quantities are unchecked. Measured with Gd alone, in other stacks: about −0.35 V from a cap of unknown dose, though +0.11 V without the gate's silicon overlayer (Caraveo-Frescas et al., Applied Physics Letters, 2012). No measured shift was compared for Tm.", "limits": "There is no silicon channel, gate metal or fixed charge, and the layer was put at the interface by hand. The potentials have no explicit long-range electrostatics. PET-MAD's energies favour large dipoles more than r²SCAN's do, so it probably exaggerates differences between layers. The slab's free faces can set its gap. The melt's height is fixed by an assumed volume for each oxide, which the added thickness mostly repeats.", "note": "This is one small glass. Its step scatters from glass to glass by 0.6 to 1.2 V, depending on the layer, so only the mean of many is a prediction. A state's shares are of its weight inside VASP's PAW spheres, and another division would give other shares.", "caution": "Some of these results are doubtful; see the notes after them.", "zero_of_the_shifts": "The blank only adds HfO₂ to HfO₂, which should shift nothing, yet its vacuum step lies 0.26 ± 0.05 V from that of the stack with no layer, for an unknown cause. So the zero of these shifts is unsure by about that much, and those from the blank were mostly more negative than the measured ones.", "threshold_shift_of_all_cells_V": {"mean": -0.281, "standard_error": 0.082, "cells": 128, "mean_from_the_stack_with_no_layer": -0.016}, "r2SCAN": {"vacuum_step_hafnia_less_silica_eV": -1.002, "slab_gap_eV": 4.251, "highest_filled_state_shares": {"O": 0.96, "Si": 0.0, "Hf": 0.01, "Tm": 0.02, "Gd": 0.01}, "lowest_empty_state_shares": {"O": 0.17, "Si": 0.01, "Hf": 0.49, "Tm": 0.15, "Gd": 0.18}, "threshold_shift_V": -0.853, "largest_force_left_eV_per_angstrom": 0.196, "dopants": {"Gd": {"effective_coordination_number": 5.68, "oxygen_bond_angstrom": 2.332, "share_of_its_oxygens_on_Si": 0.63, "share_of_its_oxygens_on_Hf": 0.32}, "Tm": {"effective_coordination_number": 4.85, "oxygen_bond_angstrom": 2.186, "share_of_its_oxygens_on_Si": 0.63, "share_of_its_oxygens_on_Hf": 0.32}}, "Si_O_Si_bridges": 37, "oxygens_on_one_Si": 22, "O_O_bonds": 0}, "structure_from_the_learned_potentials": {"cell_angstrom": [10.5, 10.5, 29.0], "elements": "O O O O O O O O O O Si O O Si O Si O Si Si Si O O Si O Si Si O O O O O O O O O Si Si Si Si O O O O Si Si Si Si O O O O O O Si O Si Si Si O Si Si O O O Si O O O O O O O Hf O O Hf O O O Hf Hf O Hf O Hf Hf Hf Hf O Hf O O Hf O O O Hf Hf Hf O O O O O O O O O O O O Hf Hf O Hf Hf O O O Hf O O Hf O O O O O Hf O O O O O O Hf O O Hf O O O O Hf O O Tm O O O O Tm Gd Gd O O O Gd O Tm O Tm O Gd", "tags": "00000010100110011001011100111000000101111111001101010010101110101011111111121122221111221121212211222221111222121122121111112121212212212211222211111111111111111111", "positions_angstrom": [[5.554, 1.892, 6.14], [6.562, 4.452, 5.632], [10.26, 9.547, 7.578], [0.335, 1.472, 8.696], [4.855, 10.169, 7.505], [3.696, 0.195, 5.164], [0.079, 2.239, 18.818], [0.95, 10.071, 5.251], [10.429, 6.172, 10.486], [6.982, 8.707, 7.606], [5.445, 3.518, 6.435], [1.744, 7.493, 20.14], [3.659, 2.897, 14.439], [2.313, 3.588, 6.068], [0.058, 5.784, 7.843], [3.462, 7.496, 9.574], [5.59, 5.36, 12.55], [0.138, 5.9, 6.229], [1.889, 1.726, 8.3], [1.796, 6.688, 16.282], [4.656, 7.613, 8.41], [2.058, 6.987, 8.948], [9.834, 5.829, 11.991], [8.019, 3.752, 9.544], [2.177, 0.62, 5.624], [10.296, 10.442, 8.906], [8.798, 7.029, 12.385], [2.139, 0.249, 12.106], [9.168, 1.917, 11.278], [8.821, 9.131, 5.547], [3.919, 3.954, 5.977], [5.776, 3.847, 8.024], [0.394, 7.495, 5.879], [2.238, 0.575, 7.233], [6.264, 9.827, 5.364], [5.864, 9.863, 11.446], [7.304, 8.705, 5.992], [4.842, 2.764, 15.558], [0.922, 5.846, 9.251], [2.886, 5.782, 15.427], [8.862, 10.431, 9.647], [6.142, 5.508, 9.99], [3.224, 8.933, 10.316], [2.53, 3.408, 10.613], [7.601, 5.665, 6.075], [6.919, 4.729, 8.828], [8.76, 0.278, 11.229], [0.282, 6.009, 16.17], [7.612, 5.646, 7.697], [3.887, 6.454, 10.737], [9.173, 5.46, 5.628], [9.84, 10.159, 12.233], [2.057, 3.175, 7.616], [10.387, 9.056, 6.035], [0.83, 9.738, 9.951], [5.102, 0.3, 6.021], [4.967, 5.305, 11.097], [5.566, 8.991, 8.37], [1.759, 4.539, 9.754], [1.887, 9.472, 11.158], [8.189, 3.285, 11.1], [7.103, 7.134, 5.538], [2.749, 2.104, 18.495], [1.957, 2.213, 5.202], [1.454, 3.049, 18.229], [1.336, 4.87, 5.718], [5.838, 9.578, 9.847], [1.823, 3.151, 12.031], [4.111, 3.852, 10.987], [9.012, 4.416, 11.906], [2.662, 2.013, 9.719], [5.687, 8.479, 12.262], [4.603, 2.844, 18.472], [8.148, 9.847, 19.339], [7.655, 7.234, 20.067], [1.3, 7.294, 22.304], [8.178, 4.367, 19.517], [5.466, 9.804, 19.018], [8.3, 5.928, 23.779], [10.05, 4.629, 23.408], [4.802, 2.045, 22.306], [4.802, 5.925, 23.776], [6.638, 0.758, 19.762], [6.641, 2.27, 18.363], [4.834, 9.895, 16.875], [6.944, 8.276, 18.474], [6.548, 9.878, 23.406], [6.553, 4.632, 23.406], [10.328, 10.123, 14.99], [5.084, 6.219, 16.099], [6.548, 8.405, 22.014], [8.461, 1.717, 20.143], [1.299, 2.043, 22.308], [8.734, 7.96, 17.534], [1.299, 8.734, 23.829], [8.298, 0.676, 23.783], [8.907, 9.756, 16.399], [10.015, 0.273, 19.591], [10.048, 9.879, 23.406], [3.051, 3.155, 22.022], [10.05, 3.155, 22.02], [8.297, 8.735, 23.826], [4.803, 3.485, 23.833], [7.308, 0.007, 11.781], [4.73, 4.702, 19.322], [4.492, 7.339, 20.128], [4.925, 1.864, 20.203], [4.796, 0.676, 23.778], [10.05, 8.405, 22.016], [3.05, 8.406, 22.016], [3.682, 10.021, 15.241], [8.299, 7.293, 22.301], [8.604, 2.908, 18.278], [10.428, 10.079, 17.727], [4.799, 7.294, 22.302], [3.051, 4.629, 23.408], [1.739, 4.37, 19.146], [1.301, 5.924, 23.777], [6.946, 5.846, 15.239], [6.676, 5.513, 19.737], [10.289, 2.702, 14.172], [6.878, 9.744, 16.74], [2.934, 5.937, 19.56], [6.828, 6.199, 17.794], [8.301, 3.486, 23.833], [5.132, 7.887, 17.195], [10.047, 5.876, 21.821], [8.66, 7.914, 15.034], [8.3, 2.042, 22.308], [1.295, 10.148, 20.118], [1.299, 3.483, 23.836], [3.042, 0.627, 21.822], [6.194, 2.551, 14.637], [3.05, 5.878, 21.822], [10.046, 0.627, 21.823], [2.925, 9.128, 19.868], [4.799, 8.733, 23.829], [6.547, 0.627, 21.822], [8.628, 6.313, 16.383], [2.56, 6.691, 17.73], [1.297, 0.675, 23.78], [6.552, 5.877, 21.819], [6.553, 3.156, 22.019], [3.048, 9.88, 23.407], [4.827, 0.375, 12.174], [0.388, 5.784, 13.221], [5.028, 2.442, 12.689], [1.713, 8.314, 12.307], [6.814, 2.893, 11.769], [4.943, 7.398, 14.529], [3.058, 9.654, 17.941], [8.4, 2.74, 15.128], [10.386, 8.262, 13.663], [1.642, 10.218, 16.316], [8.648, 1.398, 16.668], [4.698, 1.565, 16.691], [1.613, 8.143, 15.53], [1.447, 4.179, 14.655], [4.892, 4.057, 16.589], [0.514, 1.548, 12.582], [8.669, 4.162, 16.662], [6.793, 6.945, 13.366], [1.284, 3.239, 16.645], [3.75, 8.86, 13.425]]}, "structure_after_r2SCAN": {"cell_angstrom": [10.5, 10.5, 29.0], "elements": "O O O O O O O O O O Si O O Si O Si O Si Si Si O O Si O Si Si O O O O O O O O O Si Si Si Si O O O O Si Si Si Si O O O O O O Si O Si Si Si O Si Si O O O Si O O O O O O O Hf O O Hf O O O Hf Hf O Hf O Hf Hf Hf Hf O Hf O O Hf O O O Hf Hf Hf O O O O O O O O O O O O Hf Hf O Hf Hf O O O Hf O O Hf O O O O O Hf O O O O O O Hf O O Hf O O O O Hf O O Tm O O O O Tm Gd Gd O O O Gd O Tm O Tm O Gd", "tags": "00000010100110011001011100111000000101111111001101010010101110101011111111121122221111221121212211222221111222121122121111112121212212212211222211111111111111111111", "positions_angstrom": [[5.554, 1.892, 6.14], [6.562, 4.452, 5.632], [10.26, 9.547, 7.578], [0.335, 1.472, 8.696], [4.855, 10.169, 7.505], [3.696, 0.195, 5.164], [-0.018, 2.683, 18.583], [0.95, 10.071, 5.251], [10.357, 6.199, 10.406], [6.982, 8.707, 7.606], [5.445, 3.518, 6.435], [1.636, 7.896, 19.812], [3.604, 3.108, 14.277], [2.313, 3.588, 6.068], [0.058, 5.784, 7.843], [3.448, 7.514, 9.551], [5.56, 5.43, 12.543], [0.138, 5.9, 6.229], [1.889, 1.726, 8.3], [1.786, 7.081, 15.971], [4.656, 7.613, 8.41], [2.055, 6.974, 8.93], [9.756, 5.894, 11.894], [8.046, 3.753, 9.504], [2.177, 0.62, 5.624], [10.296, 10.442, 8.906], [8.736, 7.099, 12.269], [2.068, 0.164, 12.141], [9.138, 1.928, 11.277], [8.821, 9.131, 5.547], [3.919, 3.954, 5.977], [5.776, 3.847, 8.024], [0.394, 7.495, 5.879], [2.238, 0.575, 7.233], [6.264, 9.827, 5.364], [5.791, 9.941, 11.388], [7.304, 8.705, 5.992], [4.779, 3.068, 15.401], [0.907, 5.852, 9.237], [2.712, 6.071, 15.091], [8.828, 10.471, 9.584], [6.131, 5.49, 9.993], [3.212, 8.975, 10.247], [2.477, 3.396, 10.621], [7.601, 5.665, 6.075], [6.919, 4.729, 8.828], [8.694, 0.302, 11.16], [0.171, 6.685, 15.979], [7.612, 5.646, 7.697], [3.866, 6.487, 10.723], [9.173, 5.46, 5.628], [9.782, 10.124, 12.111], [2.057, 3.175, 7.616], [10.387, 9.056, 6.035], [0.815, 9.723, 9.917], [5.102, 0.3, 6.021], [4.938, 5.344, 11.091], [5.566, 8.991, 8.37], [1.696, 4.528, 9.777], [1.861, 9.438, 11.103], [8.188, 3.301, 11.064], [7.103, 7.134, 5.538], [2.637, 2.454, 18.332], [1.957, 2.213, 5.202], [1.38, 3.413, 17.964], [1.336, 4.87, 5.718], [5.855, 9.62, 9.809], [1.776, 3.085, 12.038], [4.049, 3.901, 10.984], [8.941, 4.47, 11.886], [2.663, 2.018, 9.718], [5.551, 8.57, 12.192], [4.46, 3.276, 18.25], [8.061, 10.314, 19.09], [7.59, 7.658, 19.81], [1.175, 7.751, 21.988], [8.106, 4.803, 19.306], [5.412, 10.256, 18.758], [8.174, 6.385, 23.463], [9.925, 5.086, 23.092], [4.677, 2.502, 21.991], [4.677, 6.382, 23.46], [6.539, 1.233, 19.465], [6.527, 2.774, 18.114], [4.801, 10.258, 16.664], [6.915, 8.74, 18.256], [6.423, 10.334, 23.09], [6.427, 5.089, 23.09], [10.314, 10.508, 14.703], [5.171, 6.518, 16.054], [6.423, 8.862, 21.698], [8.349, 2.166, 19.857], [1.174, 2.5, 21.992], [8.653, 8.478, 17.272], [1.173, 9.191, 23.513], [8.173, 1.133, 23.467], [8.826, 10.277, 16.129], [9.91, 0.718, 19.313], [9.923, 10.336, 23.091], [2.926, 3.612, 21.706], [9.925, 3.612, 21.704], [8.172, 9.192, 23.51], [4.678, 3.942, 23.517], [7.259, 0.033, 11.759], [4.668, 5.167, 19.022], [4.369, 7.794, 19.845], [4.827, 2.307, 19.934], [4.671, 1.133, 23.462], [9.925, 8.862, 21.7], [2.925, 8.863, 21.7], [3.708, 10.41, 15.023], [8.174, 7.75, 21.985], [8.51, 3.356, 18.048], [10.334, 10.566, 17.438], [4.674, 7.75, 21.986], [2.926, 5.086, 23.093], [1.714, 4.79, 18.79], [1.175, 6.381, 23.461], [6.963, 6.017, 15.113], [6.604, 5.928, 19.481], [10.206, 2.914, 14.042], [6.821, 10.238, 16.475], [2.865, 6.366, 19.259], [6.823, 6.609, 17.565], [8.176, 3.943, 23.517], [5.174, 8.293, 17.036], [9.922, 6.333, 21.505], [8.463, 8.238, 14.784], [8.175, 2.499, 21.992], [1.158, 10.544, 19.834], [1.174, 3.94, 23.52], [2.917, 1.084, 21.506], [6.132, 2.804, 14.528], [2.925, 6.335, 21.506], [9.92, 1.084, 21.507], [2.783, 9.532, 19.593], [4.674, 9.19, 23.514], [6.422, 1.084, 21.506], [8.596, 6.763, 16.217], [2.619, 7.066, 17.394], [1.172, 1.132, 23.465], [6.426, 6.334, 21.503], [6.427, 3.613, 21.703], [2.923, 10.337, 23.091], [4.757, 0.504, 12.005], [0.326, 5.879, 13.101], [4.992, 2.514, 12.588], [1.655, 8.22, 12.148], [6.796, 2.926, 11.7], [4.958, 7.593, 14.486], [2.982, 10.018, 17.683], [8.318, 3.31, 14.877], [10.362, 8.344, 13.566], [1.643, 10.753, 16.082], [8.56, 1.876, 16.403], [4.56, 1.93, 16.573], [1.752, 8.558, 15.196], [1.532, 4.311, 14.284], [4.798, 4.411, 16.368], [0.394, 1.435, 12.737], [8.74, 4.629, 16.508], [6.762, 7.13, 13.258], [1.279, 3.485, 16.365], [3.584, 8.939, 13.417]]}, "notes_on_the_results": {"known_limit": "Where our DFT code holds a lanthanide's 4f shell in the core, it uses pslibrary's PAW files with an added f projector. That projector was set by agreement with VASP, so a repeat in VASP isn't wholly independent. "}, "run_times": ["melt and quench of 2 cells with the learned potential PET-MAD, 64 runs (164 atoms): 3,252 to 5,712 s each on 4 vCPUs (AMD EPYC, Intel Xeon).", "r²SCAN relaxation in VASP, 128 runs (164 atoms): 1,380 to 11,804 s each on 16 vCPUs (AMD EPYC, Intel Xeon).", "HSE06 single point in VASP, 4 runs (164 atoms): 1,364 to 2,276 s each on 16 vCPUs (AMD EPYC)."]}